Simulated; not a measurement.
{"formula": "PdAl", "space_group": "Pm-3m", "property": "plasma frequency and Fermi velocity", "method": {"name": "r²SCAN", "program": "The DFT code and BoltzTraP2 26.3.1", "known_error": "In our tests on 28 metals, its plasma frequencies missed the measured ones by 13% in the median and were mostly too high, most of all in the magnets Fe and FeSn, at 1.7 and 2.6 times the measured."}, "notes": ["BoltzTraP2 interpolated the bands from 240 irreducible k-points. The sums over the Fermi surface are at 300 K, without spin–orbit coupling. The plasma frequency is Drude's, unscreened. All electrons are taken to have one mean free path λ, which isn't calculated. Correlations that make electrons heavier are left out.", "The remaining notes are on the crystal's structure and ground state.", "A real form can lie above another if it is made at high pressure or temperature. DFT can also misrank two forms, as r²SCAN puts rutile above anatase, and hcp Co above bcc."], "structure": {"cell": {"a": 3.052}, "sites": [["Pd", "1a", 0, 0, 0], ["Al", "1b", 0.5, 0.5, 0.5]], "relaxed_in": "r²SCAN", "starting_structure": "a calculated one from the Materials Project"}, "values": {"plasma_frequency_eV": 8.32, "rms_fermi_velocity_1e5_m_per_s": 11.3, "resistivity_times_mean_free_path_1e-16_ohm_m2": 8.13}, "ground_state": {"method": "r²SCAN", "program": "dft", "energy_above_hull_meV_per_atom": 35, "magnetic_order": "none"}, "notes_on_the_results": {"notes": ["The remaining notes are on the crystal's structure and ground state.", "The crystal lies 35 meV per atom above another structure of this formula, one from the Materials Project in space group P2_13."]}, "run_times": {"this_property": ["r²SCAN single point with band energies, 3 runs (2 atoms, 1,458 k-points): from 3 s (bands at 110 k-points) to 5 s (bands at 240 k-points) on 4 vCPUs, summing to 12 s.", "BoltzTraP2, band interpolation and Boltzmann transport, 2 runs (2 atoms, 2 bands): 6 s (110 irreducible k-points) and 6 s (240 irreducible k-points) on 4 vCPUs (Intel Xeon).", "Together these used 96 vCPU-seconds."]}}